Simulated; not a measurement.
{"formula": "HfTi2Ni4Sb4", "space_group": "I-42m", "property": "elastic stiffness", "method": {"name": "r²SCAN, from the stresses under strains of about 1% with the atoms relaxed, at 0 K", "program": "dft", "known_error": "In our tests of r²SCAN on semiconductors and insulators without moments, the bulk modulus was typically 6% from the measured one (167 crystals), and the shear modulus 4%, mostly too high (57)."}, "notes": ["The constants are the independent ones, in Voigt's notation, with x along a and y in the plane of a and b.", "The first three moduli are a polycrystal's, as Hill's means of Reuss's and Voigt's bounds, and they give the sound speeds and the Debye temperature. The hydrostatic bulk modulus is a single crystal's, in the limit of zero pressure. The minimum conductivity is Cahill's estimate of what vibrations alone would carry in the same solid fully disordered, at high temperature, and isn't the crystal's.", "An elastically stable crystal can still have unstable vibrations.", "The values leave out spin–orbit coupling."], "caution": "The crystal's structure or ground state is in some doubt; see the notes after the results.", "values": {"bulk_modulus_GPa": 124, "shear_modulus_GPa": 69.0, "young_modulus_GPa": 175, "poisson_ratio": 0.27, "elastically_stable": true, "elastic_constants_GPa": {"C11": 220, "C12": 79.6, "C13": 78.6, "C33": 204, "C44": 67.5, "C66": 75.0}, "density_g_per_cm3": 8.0, "hydrostatic_bulk_modulus_GPa": 124, "bulk_modulus_bounds_GPa": [124, 124], "shear_modulus_bounds_GPa": [68.9, 69.1], "universal_anisotropy_index": 0.01, "bulk_over_shear_modulus": 1.8, "young_moduli_along_x_y_z_GPa": [177, 177, 162], "linear_compressibilities_along_x_y_z_per_TPa": [2.57, 2.57, 2.92], "longitudinal_sound_speed_km_per_s": 5.2, "transverse_sound_speed_km_per_s": 2.94, "mean_sound_speed_km_per_s": 3.27, "debye_temperature_K": 366, "minimum_lattice_thermal_conductivity_W_per_m_K": 0.87}, "structure": {"cell": {"a": 5.94, "c": 11.722}, "sites": [["Hf", "2a", 0, 0, 0], ["Ti", "4d", 0, 0.5, 0.25], ["Ni", "8i", 0.2403, 0.2403, 0.1323], ["Sb", "4c", 0, 0.5, 0], ["Sb", "4e", 0, 0, 0.263]], "relaxed_in": "r²SCAN", "starting_structure": "a calculated one from the Open Quantum Materials Database"}, "ground_state": {"method": "r²SCAN", "program": "dft", "energy_above_hull_meV_per_atom": 6, "magnetic_order": "none"}, "notes_on_the_results": {"notes": ["The remaining notes are on the crystal's structure and ground state.", "Without spin–orbit coupling, a narrow gap in r²SCAN of a compound of Sb, Te, Hg or Tl can be too wide as well as too narrow."]}, "run_times": {"this_property": ["r²SCAN relaxation in a fixed cell for the elastic constants, 5 runs (11 atoms, 245 k-points): from 15 s (1 step) to 47 s (4 steps) on 16 vCPUs (AMD EPYC), summing to 3.0 min."]}}